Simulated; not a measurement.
{"formula": "TiRhPtCu", "space_group": "Pmmm", "property": "orbital make-up of the electronic states", "method": {"name": "r²SCAN, with Löwdin's projections of the states", "program": "our DFT code", "known_error": "In our tests on 61 crystals, our DFT code and VASP agreed within 0.05 eV on a centre and 1 point on a share nine times in ten, but another choice of orbitals often changes a share by 10 to 60% of itself, and typically moves a centre by 0.1 eV, or by 0.3 for an early metal's d and 0.7 for a metal's p."}, "notes": ["Our DFT code projects the states on free atoms' orbitals, made orthogonal by Löwdin's method, and our own script averages over energy, so counts and shares are approximate.", "A shell's centre is the mean energy of the middle 80% of its filled states, over all its element's atoms, and its marks are the means around their 10% and 90% points. Its count includes its share of the bonds, so a formally empty shell has one too.", "Energies are from the Fermi level, and states are counted down to −12 eV, or −17 for Ti 3d. A shell may have gaps between its marks, so its centre is a mean and needn't be a level. Weight in a distant band can pull a mark far out, and the centre too.", "Densities of states are of both spins, and are converged to about 5%, except beside narrow peaks and in dips. Those at the Fermi level are averaged over about 0.1 eV, so beside a steep edge they take in its tail.", "The rest of the states lies in shells that aren't named, such as most elements' outer s, or in no orbital, as between the atoms. Most metals' empty p shells aren't projected on, so their neighbours' counts and shares take in part of that weight.", "These states are calculated without spin–orbit coupling, which would split Pt 5d."], "values": {"filled_shells": {"Ti 3d": {"electrons_per_atom": 2.8, "centre_eV": -3.3, "lower_mark_eV": -5.8, "upper_mark_eV": -1.0}, "Rh 4d": {"electrons_per_atom": 8.4, "centre_eV": -3.17, "lower_mark_eV": -5.5, "upper_mark_eV": -1.3}, "Pt 5d": {"electrons_per_atom": 9.0, "centre_eV": -4.31, "lower_mark_eV": -5.9, "upper_mark_eV": -1.8}, "Cu 3d": {"electrons_per_atom": 9.7, "centre_eV": -3.31, "lower_mark_eV": -5.0, "upper_mark_eV": -1.9}}, "states_at_the_fermi_level_per_eV_per_atom": 0.17, "mean_states_per_eV_per_atom_in_ranges_from_the_fermi_level": {"−1.5 to 0 eV": 0.59, "−0.3 to 0 eV": 0.13, "0 to 0.3 eV": 0.3, "0 to 1.5 eV": 1.25}, "shares_at_the_fermi_level_percent": {"Ti 3d": 51, "Rh 4d": 13, "Pt 5d": 9, "Cu 3d": 7, "the rest": 20}, "states_at_the_fermi_level_per_eV_per_atom_of_its_element": {"Ti 3d": 0.36, "Rh 4d": 0.094, "Pt 5d": 0.063, "Cu 3d": 0.048}}, "structure": {"cell": {"a": 3.523, "b": 3.874, "c": 4.044}, "sites": [["Ti", "1a", 0, 0, 0], ["Rh", "1f", 0.5, 0.5, 0], ["Pt", "1d", 0.5, 0, 0.5], ["Cu", "1g", 0, 0.5, 0.5]], "relaxed_in": "r²SCAN", "starting_structure": "a calculated one from the Alexandria database"}, "ground_state": {"method": "r²SCAN", "program": "our DFT code", "energy_above_hull_meV_per_atom": 0, "magnetic_order": "none"}, "notes_on_the_results": {"notes": ["Within 1.5 eV of the Fermi level the density of states, per eV and atom and averaged over about 0.1 eV, is highest (2.06) at +1.05 eV. It stays above half of that from +0.43 to +1.43 eV. Within 1.5 eV of the Fermi level it is lowest (0.11) at −0.30 eV."]}, "run_times": {"this_property": ["Our DFT code, r²SCAN single point with density of states (4 atoms, 810 k-points, 5,168-point k-mesh for the density of states): 42 s on 4 vCPUs (AMD EPYC)."]}}